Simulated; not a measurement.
{"formula": "CaCl2·2H2O", "space_group": "Pbcn", "property": "effective masses", "method": {"name": "r²SCAN+rVV10 without spin–orbit coupling or phonons, as the bare bands' conductivity masses, averaged over each edge's carriers at 300 K", "program": "The DFT code and BoltzTraP2 26.3.1", "known_error": "We have no test on bands as narrow as its holes', whose masses depend strongly on the functional, and whose real carriers often hop as small polarons, while in our tests the electrons' masses of 12 semiconductors were 8% off HSE06's."}, "notes": ["The layers lie in the ab plane.", "A carrier's mass is the harmonic mean over directions.", "The distance to the next band is the least at one k-point, among the states within 0.1 eV of the edge.", "Values are capped at 50 mₑ. A heavier mass is only rough, and the interpolation's noise can make it far too light.", "Coordinates of k are in the reciprocal axes of the conventional cell.", "The remaining notes are on the crystal's structure and ground state.", "A real form can lie above another if it is made at high pressure or temperature. DFT can also misrank two forms, as r²SCAN puts rutile above anatase, and hcp Co above bcc.", "The gap in r²SCAN+rVV10 is typically 20 to 30% too narrow, by our tests."], "caution": "The crystal's structure or ground state is in some doubt; see the notes after the results.", "values": {"electron_mass_mₑ": 0.47, "electron_masses_by_direction_mₑ": {"along c": 0.43, "along a": 0.45, "along b": 0.53}, "electron_mass_within_layers_mₑ": 0.49, "electron_density_of_states_mass_mₑ": 0.46, "effective_density_of_conduction_states_at_300_K_per_cm3": 7.9e+18, "conduction_bottom_at": "Γ", "distance_to_the_next_conduction_band_eV": 0.91, "hole_mass_mₑ": 3.6, "hole_masses_by_direction_mₑ": {"along b": 1.3, "along a": 19, "along c": "over 50"}, "hole_mass_within_layers_mₑ": 2.5, "hole_density_of_states_mass_mₑ": 10, "effective_density_of_valence_states_at_300_K_per_cm3": 8.3e+20, "valence_top_at": "near k = (0.3, 0, 0)", "distance_to_the_next_valence_band_eV": 0.0}, "structure": {"cell": {"a": 5.85, "b": 7.326, "c": 11.829}, "sites": [["Ca", "4c", 0, 0.2389, 0.25], ["O", "8d", 0.2258, 0.2809, 0.611], ["H", "8d", 0.0795, 0.2172, 0.6123], ["H", "8d", 0.2305, 0.3492, 0.5404], ["Cl", "8d", 0.218, 0.0337, 0.8693]], "relaxed_in": "r²SCAN+rVV10", "starting_structure": "a calculated one from the Alexandria database"}, "ground_state": {"method": "r²SCAN+rVV10", "program": "dft", "energy_above_hull_meV_per_atom": 18, "magnetic_order": "none"}, "notes_on_the_results": {"notes": ["Holes, whose edge lies at a point near k = (0.3, 0, 0): 1.31 mₑ along b, 19.0 along a and 55 along c, with a harmonic mean of 3.60. Within the layers the mass runs from 1.31 mₑ along b to 19.0 along a, with a harmonic mean of 2.45. Their density-of-states mass, with all bands and valleys, is 10.3 mₑ. At the edge's own wavevector, the next band lies 0.04 eV lower. Among the states within 0.1 eV of the edge, that vertical distance falls to zero.", "The remaining notes are on the crystal's structure and ground state.", "The crystal's relaxation moved far from the starting structure.", "The crystal lies 18 meV per atom above another structure of this formula, one built by analogy with a form of SrO₂H₄Cl₂, in space group C2/c."]}, "run_times": {"this_property": ["r²SCAN+rVV10 single point with band energies, 6 runs (36 atoms, 16 k-points): from 7 s (bands at 28 k-points) to 88 s (bands at 320 k-points) on 16 vCPUs, summing to 3.6 min.", "BoltzTraP2, band interpolation and Boltzmann transport (36 atoms, 9 bands, 310 irreducible k-points): 8 s on 4 vCPUs (Intel Xeon).", "Together these used 58 vCPU-minutes."]}}